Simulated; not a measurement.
{"film": "amorphous GeO₂", "guest": "Cu", "charge": "0", "method": "Plane-wave PAW DFT in our DFT code, at Γ, in fixed periodic cells with one added atom of the guest. Many starts were proposed by a learned potential, and r²SCAN found every structure here, with a cutoff of 330 eV, coarse grids and a held total spin. Energies are single points at those structures, with a free spin and the program's search for lower electronic states, in r²SCAN, r²SCAN+rVV10 and PBEsol at 570 eV, and in HSE06 and DD-PBE0 at 510 eV. (The cutoffs are smooth, and the program's warnings quote their upper ends, 10% higher.) Another method may prefer another site, spin or path than r²SCAN's. DD-PBE0 is PBE0 with 1/ε∞ of exact exchange, here 0.4. A full shell with a wide gap was tested for a magnetic state only in r²SCAN. There is no spin–orbit coupling, and no thermal or zero-point term. A cell's highest filled and lowest empty Kohn–Sham levels are given where they lie at the guest, shifted for its images, which can put them outside the gap.", "cells": "The film is modelled by 6 periodic cells, with no surface, which were chosen from 11 for a low energy and a wide gap. First the learned potential PET-MAD-S 1.6 quenched them from the melt at a median rate of about 60 K/ps, with springs to keep hot anions from pairing. r²SCAN, in an earlier build of our DFT code, then aged each by keeping whichever of over 100 local disturbances lowered it, and r²SCAN+rVV10 relaxed it to zero stress. This record uses 2 of them.", "check_against_measurements": "This film and charge haven't been checked. In the method's main check, which it missed, singly charged ions' barriers in SiO₂ and As₂Se₃ were about a quarter too low. Six looser comparisons were from 56% too low to 31% too high, and four disputed or doubtful measurements were missed by factors of 2 to 9.", "known_errors": "Cells' barriers scatter by a median 21% of their mean. A missed chain leaves a barrier too high, and a missed site too low. Searched twice as hard from another seed, 11 barriers under 2.8 eV moved by a mean of 7% (37% at worst). Higher ones are usually too high: 11 moved by a mean of 12% (39% at worst), mostly downwards. The RPA, at r²SCAN's structures, differed from 113 full shells' barriers by a mean of 4%, and VASP's r²SCAN from 14 barriers by 1%. In cells four times as large, 9 barriers at charge +1 moved by a mean of 1.4%, and 3 other saddles weren't found again. Real films have rarer and deeper traps, and other defects, than a few small cells do.", "film_alone": {"atoms_in_a_cell": {"Ge": 36, "O": 72}, "density_g_per_cm3": 3.45, "r²SCAN_permittivity_at_Γ_as_a_median_of_three_cells": {"static": 5.12, "optical": 2.5}, "gap_at_Γ_eV": {"r²SCAN": 4.08, "r²SCAN+rVV10": 4.04, "PBEsol": 3.39, "HSE06": 5.33, "DD-PBE0": 7.73}}, "definitions": "A cell's barrier is the highest top on the lowest chain of hops found that takes the guest from its lowest site to a site at least 10 Å away, and counts from the lowest site. The search, in r²SCAN, pulled the guest from the low sites in many directions, ran elastic bands between some of them, converged the saddles that mattered, and relaxed to both sides of each. The other methods were run only at the first site and r²SCAN's one or two highest tops, so they can miss their own highest. It's that atom's own barrier, with no field and no other defect. The charge is the whole cell's, and the barrier has no correction for its images. The film's strain energy is that of its atoms as they stand, with the guest taken away, over the untouched film. Its lasting change compares the last site with the first, each emptied and relaxed. Two of the film's atoms count as bonded up to 0.33 Å over their covalent radii's sum, unless both are Si, Ge, B or P and they share two or more N, O or C neighbours. A bond is listed as broken or made only if their distance also changes by over 0.5 Å, and a metal's contacts with metals, Si or Ge aren't listed.", "this_charge's_mean_energy_over_the_stablest_at_mid-gap_eV": {"r²SCAN": 1.16, "HSE06": 1.57}, "mean_barrier_eV": {"r²SCAN": 1.69, "r²SCAN+rVV10": 1.7, "PBEsol": 1.26, "HSE06": 1.95, "DD-PBE0": 2.31}, "methods_spread_percent_of_r²SCAN's": 62, "methods_agree_on_the_cells'_order": true, "rates": {"about": "log₁₀ of the rate a second of such a move, from each method's mean barrier, with an assumed prefactor of 10¹³ a second, no field, and the film and the charge unchanged. An error of 0.2 eV is 1.5 powers of ten at 400 °C.", "100 °C": {"r²SCAN": -9.8, "r²SCAN+rVV10": -10.0, "PBEsol": -4.0, "HSE06": -13.3, "DD-PBE0": -18.2, "r²SCAN's_slowest_and_fastest_cells": [-10.6, -9.0]}, "400 °C": {"r²SCAN": 0.3, "r²SCAN+rVV10": 0.3, "PBEsol": 3.6, "HSE06": -1.6, "DD-PBE0": -4.3, "r²SCAN's_slowest_and_fastest_cells": [-0.1, 0.8]}}, "by_cell": {"cell 1": {"search": "13 paths that a learned potential proposed, 227 pulls (9 of them drawing together atoms of the film that had lost a bond) and 16 bands met 144 sites and 44 converged saddles, in 9,996 force calls, of which the last 4,033 gained little or nothing.", "barrier_eV": {"r²SCAN": 1.74, "r²SCAN+rVV10": 1.75, "PBEsol": 1.31, "HSE06": 2.04, "DD-PBE0": 2.31}, "r²SCAN": {"lowest_site": {"film's_bonds_changed": {"broken": {"Ge–O": 1}}, "neighbours_Å": "O 1.81, O 1.95, O 1.98, O 2.18", "guest's_Bader_charge_e": 1.25, "cell's_moment_μB": 1.0, "guest's_Hirshfeld_moment_μB": 0.7, "highest_filled_level": {"over_the_film's_valence_edge_eV": 1.21, "share_on_the_guest": 0.07}, "lowest_empty_level": {"over_the_film's_valence_edge_eV": 2.83, "share_on_the_guest": 0.68}, "film's_strain_energy_eV": 5.43, "atoms_within_3.6_Å_of_the_guest_xyz": "O 0.50 1.63 -0.61; O -0.56 -1.75 0.67; O -1.68 0.49 0.93; O 1.95 -0.52 0.83; Ge -1.62 -0.99 2.19; O -0.01 -0.43 2.89; O 1.31 -1.04 -2.46; Ge 0.31 2.15 -2.23; Ge 1.51 -1.11 2.49; Ge -0.81 -3.23 -0.22; O -1.18 1.50 -2.89; Ge -2.99 1.63 0.71; O -0.85 -2.80 -1.93; Ge 3.57 0.07 0.44"}, "highest_top": {"distance_from_the_lowest_site_Å": 1.8, "film's_bonds_changed_since_then": "none", "neighbours_Å": "O 1.90, O 1.94, O 1.97, O 2.06", "guest's_Bader_charge_e": 1.05, "cell's_moment_μB": 1.0, "guest's_Hirshfeld_moment_μB": 0.47, "highest_filled_level": {"over_the_film's_valence_edge_eV": 2.63, "share_on_the_guest": 0.34}, "lowest_empty_level": {"over_the_film's_valence_edge_eV": 2.93, "share_on_the_guest": 0.45}, "film's_strain_energy_eV": 5.35, "atoms_within_3.6_Å_of_the_guest_xyz": "O -0.97 1.63 0.11; O 0.10 -0.44 -1.88; O 1.13 0.10 1.61; O -1.51 -0.86 1.12; O 2.16 2.13 -0.01; Ge 2.57 1.07 1.32; Ge 0.80 0.87 -2.92; Ge -1.20 2.67 -1.23; Ge -2.08 -2.35 0.47; Ge -0.89 -1.85 -2.43; Ge 0.26 -0.12 3.19; Ge -2.49 0.72 1.99; O -2.18 -2.12 -1.30; O 0.00 2.35 -2.50; O -1.14 0.86 3.18"}, "hops": [{"top_eV": 1.74, "neighbours_at_the_top_Å": "O 1.90, O 1.94, O 1.97, O 2.06", "next_site_eV": 0.99, "neighbours_there_Å": "O 1.90, O 1.92, O 2.24, O 2.25", "guest_moves_Å": 2.4, "film's_largest_move_Å": 2.1}, {"top_eV": 1.17, "neighbours_at_the_top_Å": "O 1.88, O 1.90, O 2.30, O 2.49", "next_site_eV": 0.77, "neighbours_there_Å": "O 1.86, O 1.88, O 2.46", "guest_moves_Å": 0.0, "film's_largest_move_Å": 1.6}, {"top_eV": 1.07, "neighbours_at_the_top_Å": "O 2.01, O 2.03", "next_site_eV": 0.74, "neighbours_there_Å": "O 1.87, O 1.90, O 2.58", "guest_moves_Å": 3.4, "film's_largest_move_Å": 0.3, "lesser_sites_passed": 2}, {"top_eV": 1.5, "neighbours_at_the_top_Å": "O 2.07, O 2.34, O 2.37, Ge 2.63", "next_site_eV": 0.75, "neighbours_there_Å": "O 1.95, O 2.00, O 2.51", "guest_moves_Å": 4.5, "film's_largest_move_Å": 0.3}, {"top_eV": 1.24, "neighbours_at_the_top_Å": "O 1.97, O 1.98", "next_site_eV": 0.97, "neighbours_there_Å": "O 1.96, O 1.98, O 2.53", "guest_moves_Å": 3.0, "film's_largest_move_Å": 0.5}], "film's_bonds_changed_at_the_end": {"made": {"Ge–O": 1}}, "lasting_change_in_the_film_eV": 0.0}}, "cell 2": {"search": "4 paths that a learned potential proposed, 231 pulls (5 of them drawing together atoms of the film that had lost a bond) and 20 bands met 117 sites and 9 converged saddles, in 8,110 force calls, of which the last 4,040 gained little or nothing.", "barrier_eV": {"r²SCAN": 1.63, "r²SCAN+rVV10": 1.65, "PBEsol": 1.21, "HSE06": 1.86, "DD-PBE0": 2.31}, "r²SCAN": {"lowest_site": {"film's_bonds_changed": {"broken": {"Ge–O": 1}}, "neighbours_Å": "O 1.85, O 1.99, O 1.99, O 2.10, O 2.44", "guest's_Bader_charge_e": 1.25, "cell's_moment_μB": 1.0, "guest's_Hirshfeld_moment_μB": 0.69, "highest_filled_level": {"over_the_film's_valence_edge_eV": 1.25, "share_on_the_guest": 0.35}, "lowest_empty_level": {"over_the_film's_valence_edge_eV": 3.18, "share_on_the_guest": 0.67}, "film's_strain_energy_eV": 5.57, "atoms_within_3.6_Å_of_the_guest_xyz": "O 0.41 -1.79 -0.22; O -0.49 1.93 0.03; O 1.77 0.84 -0.31; O -1.69 -0.44 1.16; O 0.76 -0.15 2.31; O 0.23 1.08 -2.40; Ge 0.95 2.37 -1.24; Ge -0.78 -0.98 2.59; Ge -0.50 -3.02 0.56; O -2.87 -0.62 -1.25; Ge -1.88 2.48 0.93; Ge -2.89 -1.46 0.26; Ge 3.41 0.25 -0.29; O -1.79 1.79 2.55"}, "highest_top": {"distance_from_the_lowest_site_Å": 1.7, "film's_bonds_changed_since_then": "none", "neighbours_Å": "O 1.76, O 1.85, Ge 2.38", "guest's_Bader_charge_e": 0.77, "cell's_moment_μB": 1.0, "guest's_Hirshfeld_moment_μB": 0.12, "highest_filled_level": {"over_the_film's_valence_edge_eV": 2.24, "share_on_the_guest": 0.12}, "lowest_empty_level": {"over_the_film's_valence_edge_eV": 3.31, "share_on_the_guest": 0.15}, "film's_strain_energy_eV": 5.13, "atoms_within_3.6_Å_of_the_guest_xyz": "O 0.43 -1.30 1.11; O 0.12 1.40 -1.20; Ge 0.64 2.21 0.62; O -2.79 0.08 0.37; Ge 1.13 0.89 -2.53; O 2.42 0.00 -1.78; O 2.35 1.93 0.91; Ge -0.44 -2.44 2.04; O -1.62 0.31 2.77; O 0.06 -0.19 -3.39; Ge -2.76 -0.73 1.92; O -2.25 2.48 -0.95"}, "hops": [{"top_eV": 0.33, "neighbours_at_the_top_Å": "O 1.83, O 2.04, O 2.13, O 2.23, O 2.25", "next_site_eV": 0.14, "neighbours_there_Å": "O 1.77, O 1.90, O 1.94", "guest_moves_Å": 1.2, "film's_largest_move_Å": 0.3}, {"top_eV": 1.63, "neighbours_at_the_top_Å": "O 1.76, O 1.85, Ge 2.38", "next_site_eV": 0.73, "neighbours_there_Å": "O 1.76, O 1.91, Ge 2.32", "guest_moves_Å": 1.3, "film's_largest_move_Å": 1.7, "lesser_sites_passed": 1}, {"top_eV": 1.5, "neighbours_at_the_top_Å": "O 1.98, O 2.56", "next_site_eV": 0.63, "neighbours_there_Å": "O 1.93, O 1.95, O 2.23", "guest_moves_Å": 5.6, "film's_largest_move_Å": 1.7, "lesser_sites_passed": 6}, {"top_eV": 0.83, "neighbours_at_the_top_Å": "O 2.04, O 2.24, O 2.26", "next_site_eV": 0.4, "neighbours_there_Å": "O 1.91, O 1.93, O 2.25", "guest_moves_Å": 3.1, "film's_largest_move_Å": 0.4, "lesser_sites_passed": 2}, {"top_eV": 1.19, "neighbours_at_the_top_Å": "O 1.96, O 1.97, Ge 2.82", "next_site_eV": 0.34, "neighbours_there_Å": "O 1.83, O 1.99, Ge 2.27", "guest_moves_Å": 3.3, "film's_largest_move_Å": 1.0}, {"top_eV": 1.02, "top_is": "a site with next to no barrier beside it", "neighbours_at_the_top_Å": "O 1.97, Ge 2.42", "next_site_eV": 1.02, "neighbours_there_Å": "O 1.97, Ge 2.42", "guest_moves_Å": 1.4, "film's_largest_move_Å": 0.8}], "film's_bonds_changed_at_the_end": {"made": {"Ge–O": 1}}, "lasting_change_in_the_film_eV": 0.0}}}, "run_times": ["further relaxations at one charge, in r²SCAN at the searches' cutoff, in our DFT code, 2 runs (109 atoms): 139 to 172 s each on one H200.", "a stretch of the search for hops, in r²SCAN at the searches' cutoff, in our DFT code, 4 runs (109 atoms): 751 to 1,112 s each on one H200.", "searches for saddles and their ends with a learned potential, and not DFT, 4 runs (109 atoms): 525 to 660 s each on one shared H100.", "saddles from proposed paths, in r²SCAN at the searches' cutoff, in our DFT code, 2 runs (109 atoms): 187 to 481 s each on one H200.", "bands that could complete a lower chain, in r²SCAN at the searches' cutoff, in our DFT code, 2 runs (109 atoms): 50 to 149 s each on one H100.", "single points in r²SCAN, with the search for lower states, in our DFT code, 6 runs (108 to 109 atoms): 507 to 953 s each on 8 vCPUs (AMD EPYC).", "single points in r²SCAN, then r²SCAN+rVV10, then PBEsol, with the search for lower states, in our DFT code, 5 runs (109 atoms): 326 to 1,044 s each on 8 vCPUs (AMD EPYC).", "single points in HSE06, then DD-PBE0, with the search for lower states, in our DFT code, 5 runs (109 atoms): 28 to 50 s each on one H200.", "relaxations of the film with the guest taken out, in r²SCAN at the searches' cutoff, in our DFT code, 2 runs (108 atoms): 481 to 571 s each on 4 vCPUs (AMD EPYC)."]}